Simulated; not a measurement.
{"formula": "Sm2MnTiO6", "space_group": "P2_1/c", "property": "altermagnetism and spin splitting", "method": {"name": "r²SCAN+U (U = 1.7 eV on Mn and 1.4 eV on Ti)", "program": "our DFT code", "known_error": "Its classing of a given order agreed with a second analysis for all 137 antiferromagnets in our tests, so it is as sure as the calculated order and structure."}, "notes": ["These values belong to the calculated collinear order, which may well not be the real one, and another order would have others.", "The class leaves out the moments of the 4f electrons that are held in the core, and so holds only while those have no order of their own.", "The remaining notes are on the crystal's structure and ground state.", "Sm is calculated as trivalent, with its 4f electrons held in the core, so their moment and levels are left out. Its PAW file is pslibrary's, regenerated with an added f projector that was set by agreement with VASP.", "Sm's empty 4f level may really lie below the conduction band, and narrow the gap.", "In our tests on oxides of divalent Mn or Ni, the gap in r²SCAN with a U was mostly too narrow, by up to 1.8 eV.", "r²SCAN+U can choose the wrong magnetic order, or give one to a crystal that really has none."], "values": {"is_altermagnet_without_4f_moments": false, "largest_spin_moment_within_a_sphere_without_4f_moments_μB": 4.17, "best_other_order_less_best_altermagnet_meV_per_magnetic_atom": -1.7}, "structure": {"cell": {"a": 5.429, "b": 5.737, "c": 9.486, "beta": 124.56}, "sites": [["Sm", "4e", 0.2307, 0.0645, 0.7482], ["Mn", "2a", 0, 0, 0], ["Ti", "2d", 0.5, 0, 0.5], ["O", "4e", 0.1539, 0.1846, 0.447], ["O", "4e", 0.2577, 0.7108, 0.4389], ["O", "4e", 0.3722, 0.0416, 0.2617]], "relaxed_in": "r²SCAN+U (U = 1.7 eV on Mn and 1.4 eV on Ti)", "starting_structure": "a measured one from the Crystallography Open Database"}, "ground_state": {"method": "r²SCAN+U", "program": "our DFT code", "energy_above_hull_meV_per_atom": 0, "magnetic_order_without_4f_moments": "antiferromagnetic"}, "notes_on_the_results": {"notes": ["In the calculated order, spins are parallel out to 5.43 Å, and opposed in half of the Mn–Mn pairs at 5.54 Å and in half at 5.57 Å. The real crystal's pattern can be another.", "It isn't an altermagnet, since a translation takes one spin's atoms to the other's, which makes the two spins' bands the same at every k-point. Of the orders that were searched, the best altermagnet lies 1.7 meV per Mn higher. That compares the best order of each sort on the structure and k-points of the search's rougher runs, and so leaves out what each gains by relaxing."]}}